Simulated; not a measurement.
{"material": "amorphous SiO₂/largely crystalline HfO₂ with an oxide layer of 50% Lu and 50% Y", "family": "dipole layers between amorphous silica and largely crystalline hafnia", "design": {"dopant": "Lu", "codopant": "Y", "share": 50}, "added_cations_1e14_per_cm2": {"Lu": 3.63, "Y": 3.63}, "method": "Learned potentials made this structure. NEP89 quenched the two films, and PET-MAD relaxed them, and then, with every mass set to 25 u, melted the middle of the stack at 5000 K, held it at 3200 K for 4.5 ps, cooled it to 1400 K in 9 ps and then to 100 K, and relaxed it. r²SCAN at 500 eV (PAW, Γ point, dipole correction) then relaxed it for up to 12 steps, towards 0.12 eV/Å. Atoms tagged 0 stayed where the potentials put them, and those tagged 2 moved as one body. The undoped stacks' and crystalline oxides' values were calculated beforehand in the DFT code, with the same PAW files. A threshold shift is the vacuum step of a blank, which is the same stack with a layer of HfO₂, less this stack's.", "check_against_measurements": "This method missed its check: for six elements, differences between mean shifts were 0.32 V off, where 0.25 was allowed and predicting no change gives 0.44. That supports a large change's direction, and not its size. The other quantities are unchecked. No measured shift was compared for Lu. Measured with Y alone, in other stacks: −0.14 V for 0.1 nm of its oxide, and −0.22 V for 0.7 nm (Zheng et al., IEEE Transactions on Electron Devices, 2022).", "limits": "There is no silicon channel, gate metal or fixed charge, and the layer was put at the interface by hand. The potentials have no explicit long-range electrostatics. PET-MAD's energies favour large dipoles more than r²SCAN's do, so it probably exaggerates differences between layers. The slab's free faces can set its gap. The melt's height is fixed by an assumed volume for each oxide, which the added thickness mostly repeats.", "note": "This is one small glass. Its step scatters from glass to glass by 0.6 to 1.2 V, depending on the layer, so only the mean of many is a prediction. A state's shares are as the DFT code divides it among the atoms, and another division would give other shares.", "zero_of_the_shifts": "The blank only adds HfO₂ to HfO₂, which should shift nothing, yet its vacuum step lies 0.26 ± 0.05 V from that of the stack with no layer, for an unknown cause. So the zero of these shifts is unsure by about that much, and those from the blank were mostly more negative than the measured ones.", "threshold_shift_of_all_cells_V": {"mean": -0.373, "standard_error": 0.077, "cells": 128, "mean_from_the_stack_with_no_layer": -0.108}, "r2SCAN": {"vacuum_step_hafnia_less_silica_eV": -2.365, "slab_gap_eV": 3.064, "highest_filled_state_shares": {"O": 0.95, "Si": 0.02, "Hf": 0.0, "Lu": 0.0, "Y": 0.03}, "lowest_empty_state_shares": {"O": 0.4, "Si": 0.0, "Hf": 0.59, "Lu": 0.0, "Y": 0.0}, "threshold_shift_V": 0.78, "largest_force_left_eV_per_angstrom": 0.106, "dopants": {"Lu": {"effective_coordination_number": 6.04, "oxygen_bond_angstrom": 2.229, "share_of_its_oxygens_on_Si": 0.36, "share_of_its_oxygens_on_Hf": 0.73}, "Y": {"effective_coordination_number": 5.61, "oxygen_bond_angstrom": 2.302, "share_of_its_oxygens_on_Si": 0.55, "share_of_its_oxygens_on_Hf": 0.45}}, "Si_O_Si_bridges": 39, "oxygens_on_one_Si": 18, "O_O_bonds": 0}, "structure_from_the_learned_potentials": {"cell_angstrom": [10.5, 10.5, 29.0], "elements": "O O Si O O O O Si O O O Si O O O Si O Si Si O O O O O O O Si O Si Si O O O Si O O Si O Si O Si O O O O Si O O Si O Si O O O O Si O O Si O O Si Si O O Si Si O Si Si O O O Hf O Hf O Hf Hf Hf Hf Hf O O O O O Hf O O O O O O O Hf O Hf O Hf O Hf O O Hf O Hf O Hf O O O Hf O O O O Hf O O O O O Hf O Hf Hf O O O Hf O Hf O O O O Hf O Hf O O O O Lu O O O O O O Y O O O Y O Lu Y O O Lu Lu Y", "tags": "01110110011110011111010011011001010100000110011000001100011110110000110111122212122222121112121122212221112212111122212212121121121111112222212111111111111111111111", "positions_angstrom": [[8.967, 6.445, 8.265], [0.274, 9.194, 12.567], [9.636, 4.759, 11.823], [5.027, 6.926, 9.671], [9.405, 0.626, 8.151], [6.179, 5.59, 11.48], [9.091, 4.885, 10.32], [9.169, 3.607, 6.396], [5.308, 5.463, 5.437], [8.262, 6.662, 15.996], [6.641, 1.935, 15.784], [6.088, 7.141, 10.87], [0.412, 7.102, 14.22], [7.286, 8.563, 8.029], [1.901, 3.538, 7.678], [8.654, 2.013, 11.826], [8.948, 1.336, 13.272], [2.078, 4.269, 9.119], [9.739, 0.011, 9.639], [0.67, 0.032, 10.406], [4.008, 9.13, 7.518], [3.631, 4.748, 9.286], [6.119, 5.39, 7.87], [0.86, 5.498, 8.938], [2.058, 3.506, 13.174], [5.528, 8.337, 11.806], [3.455, 10.267, 8.513], [3.691, 6.053, 13.418], [1.404, 10.146, 11.861], [6.698, 5.622, 6.318], [3.082, 10.198, 5.356], [7.263, 2.921, 11.786], [2.336, 0.606, 7.689], [10.098, 8.502, 13.89], [7.866, 4.524, 5.971], [9.895, 3.126, 12.004], [9.377, 0.523, 6.524], [7.292, 7.122, 5.962], [1.704, 3.716, 6.075], [3.676, 7.601, 5.222], [1.979, 0.696, 6.094], [8.742, 0.949, 10.617], [2.867, 9.668, 12.44], [3.804, 6.419, 7.402], [4.608, 0.813, 9.036], [5.031, 5.562, 14.215], [5.82, 4.212, 13.564], [8.884, 2.026, 6.072], [8.414, 7.812, 8.939], [9.402, 3.874, 7.981], [4.685, 5.792, 8.593], [0.396, 0.261, 5.947], [0.473, 5.575, 11.997], [4.697, 5.095, 15.688], [2.661, 4.949, 5.512], [9.754, 5.168, 8.886], [0.123, 4.007, 5.714], [8.356, 5.046, 12.806], [6.909, 4.449, 12.334], [2.086, 5.482, 15.565], [7.582, 7.426, 10.296], [7.172, 8.71, 6.395], [7.508, 7.516, 14.849], [1.934, 3.261, 10.46], [8.358, 9.813, 6.026], [4.127, 9.036, 5.901], [3.829, 6.07, 5.819], [2.122, 2.226, 5.518], [2.578, 6.847, 16.281], [2.379, 2.526, 11.892], [5.762, 9.239, 5.729], [9.479, 8.912, 9.444], [8.756, 1.65, 18.186], [3.832, 4.194, 17.238], [9.065, 9.328, 18.162], [3.836, 9.404, 22.243], [0.334, 5.522, 23.723], [2.083, 1.567, 23.346], [1.923, 5.461, 19.466], [7.331, 4.16, 22.253], [5.82, 5.456, 19.616], [2.084, 6.819, 23.351], [9.074, 5.57, 21.772], [7.336, 7.967, 23.778], [9.071, 0.319, 21.76], [0.333, 7.965, 23.774], [5.373, 7.231, 18.953], [0.333, 4.156, 22.248], [3.557, 1.424, 18.716], [1.35, 1.274, 12.453], [6.327, 1.918, 18.864], [5.586, 8.289, 21.962], [3.021, 9.6, 9.914], [2.082, 5.569, 21.768], [10.461, 6.234, 18.432], [7.249, 2.833, 17.43], [7.331, 2.714, 23.776], [7.333, 9.405, 22.243], [9.08, 3.043, 21.96], [9.073, 5.183, 19.527], [9.082, 8.289, 21.959], [0.332, 9.404, 22.245], [7.328, 0.272, 23.718], [9.081, 4.136, 17.651], [2.981, 0.874, 16.664], [5.335, 9.741, 17.946], [9.079, 1.569, 23.346], [5.582, 3.043, 21.962], [0.05, 2.617, 17.455], [5.585, 5.571, 21.77], [3.756, 9.674, 20.16], [2.047, 7.428, 19.529], [2.083, 0.447, 19.689], [1.741, 3.915, 17.854], [3.835, 0.27, 23.716], [2.085, 3.04, 21.957], [0.334, 2.713, 23.769], [9.1, 0.237, 19.548], [5.58, 0.32, 21.758], [3.834, 7.964, 23.774], [9.4, 2.119, 15.75], [2.084, 8.29, 21.959], [5.786, 4.311, 17.914], [5.585, 6.818, 23.356], [7.726, 6.569, 19.191], [0.154, 2.357, 14.212], [5.581, 1.565, 23.346], [1.324, 1.756, 15.963], [3.942, 2.566, 16.152], [0.325, 0.272, 23.716], [5.424, 0.384, 19.54], [6.904, 8.824, 15.635], [1.681, 5.483, 13.577], [0.521, 1.541, 19.087], [8.5, 8.0, 13.64], [1.181, 7.574, 16.601], [7.33, 5.523, 23.734], [9.082, 6.82, 23.355], [3.83, 2.712, 23.776], [3.834, 4.156, 22.25], [2.08, 0.317, 21.763], [7.258, 9.864, 20.012], [3.833, 5.522, 23.725], [0.347, 4.363, 20.191], [0.446, 8.325, 18.398], [3.168, 6.166, 17.685], [3.684, 7.912, 15.839], [3.814, 0.186, 15.075], [3.883, 1.956, 12.065], [7.379, 4.195, 20.153], [9.897, 9.637, 15.012], [7.94, 0.265, 14.924], [2.099, 9.88, 17.929], [3.832, 4.676, 19.845], [0.076, 4.291, 14.62], [4.55, 8.909, 13.911], [0.337, 9.696, 20.139], [3.715, 8.298, 18.403], [7.106, 8.301, 17.962], [5.972, 0.189, 13.5], [6.126, 6.808, 14.219], [4.975, 1.876, 14.234], [10.231, 5.871, 16.165], [4.64, 10.476, 11.017]]}, "structure_after_r2SCAN": {"cell_angstrom": [10.5, 10.5, 29.0], "elements": "O O Si O O O O Si O O O Si O O O Si O Si Si O O O O O O O Si O Si Si O O O Si O O Si O Si O Si O O O O Si O O Si O Si O O O O Si O O Si O O Si Si O O Si Si O Si Si O O O Hf O Hf O Hf Hf Hf Hf Hf O O O O O Hf O O O O O O O Hf O Hf O Hf O Hf O O Hf O Hf O Hf O O O Hf O O O O Hf O O O O O Hf O Hf Hf O O O Hf O Hf O O O O Hf O Hf O O O O Lu O O O O O O Y O O O Y O Lu Y O O Lu Lu Y", "tags": "01110110011110011111010011011001010100000110011000001100011110110000110111122212122222121112121122212221112212111122212212121121121111112222212111111111111111111111", "positions_angstrom": [[8.967, 6.445, 8.265], [0.246, 9.228, 12.431], [9.53, 4.766, 11.745], [5.001, 6.984, 9.616], [9.405, 0.626, 8.151], [6.119, 5.606, 11.374], [8.972, 4.882, 10.258], [9.169, 3.607, 6.396], [5.308, 5.463, 5.437], [8.145, 6.83, 15.815], [6.55, 2.069, 15.573], [6.06, 7.182, 10.813], [0.263, 7.117, 14.018], [7.286, 8.563, 8.029], [1.901, 3.538, 7.678], [8.574, 2.021, 11.709], [8.877, 1.359, 13.149], [2.072, 4.29, 9.096], [9.718, 0.002, 9.61], [0.658, 0.105, 10.33], [4.008, 9.13, 7.518], [3.627, 4.758, 9.298], [6.119, 5.39, 7.87], [0.86, 5.498, 8.938], [1.978, 3.533, 13.084], [5.506, 8.379, 11.75], [3.455, 10.267, 8.513], [3.598, 6.061, 13.183], [1.41, 10.166, 11.756], [6.698, 5.622, 6.318], [3.082, 10.198, 5.356], [7.183, 2.932, 11.663], [2.336, 0.606, 7.689], [9.981, 8.531, 13.694], [7.866, 4.524, 5.971], [9.818, 3.134, 11.887], [9.377, 0.523, 6.524], [7.292, 7.122, 5.962], [1.704, 3.716, 6.075], [3.676, 7.601, 5.222], [1.979, 0.696, 6.094], [8.67, 0.919, 10.551], [2.85, 9.718, 12.405], [3.804, 6.419, 7.402], [4.608, 0.813, 9.036], [4.923, 5.614, 14.011], [5.707, 4.231, 13.426], [8.884, 2.026, 6.072], [8.414, 7.812, 8.939], [9.402, 3.874, 7.981], [4.685, 5.792, 8.593], [0.396, 0.261, 5.947], [0.37, 5.587, 11.844], [4.567, 5.246, 15.503], [2.661, 4.949, 5.512], [9.754, 5.168, 8.886], [0.123, 4.007, 5.714], [8.262, 5.028, 12.748], [6.826, 4.454, 12.217], [1.993, 5.561, 15.36], [7.571, 7.445, 10.29], [7.172, 8.71, 6.395], [7.393, 7.589, 14.6], [1.878, 3.272, 10.404], [8.358, 9.813, 6.026], [4.127, 9.036, 5.901], [3.829, 6.07, 5.819], [2.122, 2.226, 5.518], [2.482, 6.94, 16.037], [2.32, 2.548, 11.817], [5.762, 9.239, 5.729], [9.491, 8.9, 9.443], [8.607, 1.919, 18.044], [3.68, 4.318, 17.021], [8.897, 9.557, 17.831], [3.682, 9.572, 21.951], [0.181, 5.69, 23.431], [1.929, 1.735, 23.054], [1.769, 5.652, 19.203], [7.178, 4.328, 21.961], [5.683, 5.625, 19.339], [1.931, 6.987, 23.059], [8.92, 5.738, 21.479], [7.182, 8.136, 23.486], [8.918, 0.487, 21.468], [0.18, 8.133, 23.482], [5.242, 7.386, 18.649], [0.18, 4.324, 21.956], [3.411, 1.588, 18.477], [1.315, 1.297, 12.377], [6.134, 2.064, 18.552], [5.433, 8.457, 21.67], [2.983, 9.637, 9.92], [1.929, 5.737, 21.476], [10.315, 6.422, 18.176], [7.115, 3.024, 17.188], [7.178, 2.883, 23.484], [7.18, 9.574, 21.951], [8.927, 3.211, 21.667], [8.926, 5.355, 19.239], [8.929, 8.457, 21.667], [0.179, 9.573, 21.952], [7.175, 0.441, 23.425], [8.95, 4.335, 17.353], [2.885, 1.025, 16.423], [5.205, 9.896, 17.651], [8.926, 1.737, 23.053], [5.428, 3.211, 21.67], [-0.088, 2.778, 17.221], [5.432, 5.74, 21.477], [3.614, 9.823, 19.873], [1.886, 7.616, 19.236], [1.941, 0.582, 19.406], [1.588, 4.064, 17.61], [3.682, 0.438, 23.424], [1.932, 3.208, 21.664], [0.18, 2.881, 23.476], [8.957, 0.405, 19.27], [5.427, 0.488, 21.466], [3.681, 8.132, 23.481], [9.292, 2.184, 15.576], [1.93, 8.458, 21.667], [5.651, 4.476, 17.666], [5.432, 6.987, 23.064], [7.58, 6.751, 18.962], [0.07, 2.416, 14.035], [5.428, 1.734, 23.054], [1.216, 1.866, 15.754], [3.814, 2.723, 15.9], [0.172, 0.44, 23.424], [5.287, 0.524, 19.253], [6.705, 8.901, 15.317], [1.598, 5.524, 13.381], [0.379, 1.657, 18.821], [8.392, 8.025, 13.387], [1.096, 7.694, 16.32], [7.177, 5.691, 23.441], [8.929, 6.988, 23.063], [3.677, 2.88, 23.483], [3.68, 4.324, 21.958], [1.927, 0.485, 21.471], [7.115, 10.015, 19.736], [3.68, 5.69, 23.433], [0.186, 4.523, 19.908], [0.29, 8.52, 18.05], [3.028, 6.291, 17.468], [3.612, 8.007, 15.659], [3.774, 0.297, 14.907], [3.835, 2.018, 11.974], [7.24, 4.349, 19.86], [9.727, 9.632, 14.84], [7.825, 0.354, 14.763], [1.967, 10.03, 17.642], [3.685, 4.827, 19.586], [-0.027, 4.352, 14.451], [4.551, 9.011, 13.813], [0.179, 9.831, 19.849], [3.578, 8.442, 18.102], [6.974, 8.435, 17.668], [5.928, 0.316, 13.302], [6.048, 6.818, 14.005], [4.903, 1.991, 14.04], [10.108, 5.966, 15.924], [4.654, 10.529, 10.994]]}, "run_times": ["melt and quench of 2 cells with the learned potential PET-MAD, 64 runs (164 atoms): 2,047 to 5,212 s each on 4 vCPUs (AMD EPYC, Intel Xeon).", "r²SCAN relaxation, 128 runs (164 atoms): 135 to 1,045 s each on 16 vCPUs (AMD EPYC, Intel Xeon).", "HSE06 single point, 4 runs (164 atoms): 810 to 1,024 s each on 16 vCPUs (Intel Xeon)."]}